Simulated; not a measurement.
{"formula": "HgGa2Se4", "space_group": "I-4", "property": "relaxed structure and ground state", "method": {"name": "SCAN", "program": "VASP 6.6.1", "in_general": "The crystal is relaxed with density functional theory in VASP, a plane-wave PAW code, using SCAN, a meta-GGA functional, with spin. DFT starts from a learned potential's guess (PET-MAD or PET-OMat) where that lies near the starting structure, and from the starting structure too where the guess goes far. A few collinear magnetic orders are tried wherever a moment survives, and the relaxation keeps the starting symmetry unless such an order lowers it. All this is at 0 K, for perfectly ordered crystals, without zero-point energy, spin–orbit coupling, a Hubbard U or long-range dispersion forces. VASP gives the energies, forces and stresses, and our own optimiser moves the atoms and the cell, with the stress corrected for the finite cutoff."}, "structure": {"cell": {"a": 5.777, "c": 10.848}, "sites": [["Hg", "2a", 0, 0, 0], ["Ga", "2b", 0, 0, 0.5], ["Ga", "2c", 0, 0.5, 0.25], ["Se", "8g", 0.2251, 0.2388, 0.6388]], "relaxed_in": "SCAN", "starting_structure": "a calculated one from the Materials Project", "before_relaxation": {"space_group": "I-4", "cell": {"a": 5.803, "c": 10.873}, "sites": [["Hg", "2a", 0, 0, 0], ["Ga", "2b", 0, 0, 0.5], ["Ga", "2c", 0, 0.5, 0.25], ["Se", "8g", 0.225, 0.237, 0.6388]]}}, "values": {"volume_Å3_per_atom": 25.86, "density_g_per_cm3": 6.02, "formation_energy_eV_per_atom": -0.535, "band_gap_eV": 1.25, "least_direct_gap_eV": 1.25, "magnetic_order": "none"}, "notes_on_the_results": {"notes": ["Relaxed HgGa₂Se₄: space group I-4, 7 atoms in the primitive cell, 25.86 Å³ per atom, 6.02 g/cm³", "Neighbours: Hg has 4 Se at 2.66 Å [HgSe₄ tetrahedron]. Ga1 has 4 Se at 2.42 Å [GaSe₄ tetrahedron, angles 103 to 113°]. Ga2 has 4 Se at 2.43 Å [GaSe₄ tetrahedron, angles 104 to 120°]. Se has 2 Ga at 2.42 and 2.43 Å and 1 Hg at 2.66 Å. The shortest Hg–Ga distance is 3.96 Å and Ga–Ga 3.96 Å.", "Formation energy: −0.535 eV per atom, from simple cubic Hg (space group Pm-3m; SCAN puts this form 1 meV per atom lower than α-Hg), α-Ga (space group Cmce) and trigonal Se (space group P3_121).", "Magnetism: no moments survive from a start with parallel spins.", "Band gap (SCAN): 1.25 eV, direct, at Γ."]}, "run_times": {"this_calculation": ["VASP, SCAN single point, 2 runs (7 atoms): 56 min (32 k-points, spin-polarised, light settings) and 86 min (5×5×5 k-mesh) on 4 vCPUs (AMD EPYC).", "The learned potential PET-OMat, finite-difference Hessian to precondition DFT's relaxation (7 atoms): 12 s on 4 vCPUs (AMD EPYC).", "VASP, SCAN relaxation (7 atoms, 32 k-points, 3 steps): 7.0 min on 16 vCPUs (AMD EPYC).", "VASP, SCAN single point with band energies (7 atoms, 4×4×4 k-mesh, bands at 65 k-points): 7.0 min on 16 vCPUs (AMD EPYC).", "Together these used 13 vCPU-hours."]}}